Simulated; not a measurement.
{"formula": "AuF3", "space_group": "R-3c", "property": "lattice thermal conductivity", "of": {"temperature_K": 300}, "method": {"name": "the phonons' Boltzmann equation with three-phonon, four-phonon and isotope scattering but none by spins, and wave-like tunnelling between branches, on forces from r²SCAN", "program": "The DFT code, phono3py 4.13 and FourPhonon 1.3, with our own scripts for the force constants", "known_error": "In our tests near 300 K, some in PBEsol, crystals that were too anharmonic for this method or had imaginary modes came out at 0.3 to 4 times the measured value."}, "notes": ["The forces are those of the antiferromagnetic state that was calculated, at 0 K. Heat that the spins carry is left out, and so is their scattering of phonons. That scattering would lower the lattice's part, above all where the spins are disordered. In our test at 300 K, MnF₂, MnO and MnTe, and NiO and Fe₂O₃ with a U, came out at 0.7 to 1.4 times their measured conductivities, but Cr₂O₃ at 3.4 times.", "Wavevectors q are in the reciprocal axes of the conventional cell.", "The values leave out spin–orbit coupling.", "The remaining notes are on the crystal's structure and ground state.", "r²SCAN can choose the wrong magnetic order, or give one to a crystal that really has none."], "caution": "Some of these results are doubtful; see the notes after them.", "values": {"conductivity_W_per_m_K": null}, "structure": {"cell": {"a": 5.75, "c": 14.425}, "sites": [["Au", "6b", 0, 0, 0], ["F", "18e", 0.4402, 0, 0.25]], "relaxed_in": "r²SCAN", "starting_structure": "a calculated one from the Alexandria database"}, "ground_state": {"method": "r²SCAN", "program": "dft", "energy_above_hull_meV_per_atom": 115, "magnetic_order": "antiferromagnetic"}, "notes_on_the_results": {"notes": ["The conductivity isn't settled, since at 300 K the calculated widths of its phonons are on average 10.3% of their frequencies, and we trust this perturbation theory only up to 8%. The fitted force constants give no imaginary phonon.", "The solution itself came to 2.42 W/(m K), as a mean over directions. That and the figures below may be far off, and count as no values. In our tests, crystals that were too anharmonic mostly came out at 0.4 to 0.9 times their measured conductivities, but CuI at 4 times. The force constants were fitted to the forces in 108 randomly displaced supercells, with Born charges found by perturbation theory with PBEsol+U, on the crystal as relaxed in that, with a U of 2.5 eV on Au.", "By direction, the solution came to 2.25 W/(m K) in the plane of a and b, and 2.76 along c.", "The heat capacity is 2.17 MJ/(m³ K). In displacements as large as classical thermal motion's, the cubic forces are 24% of the harmonic ones. The strongest bonds set that figure, which says little of a loosely held atom. Over all the modes, most of which carry little heat, the phonons' widths are on average 10.3% of their frequencies. Four-phonon collisions make 18% of the scattering of those that carry the heat.", "Half of the heat is carried by phonons below 70 cm⁻¹, and nine tenths below 398, in a spectrum that reaches 526. Half is carried by free paths of over 2.4 nm, in modes that hold 9.8% of the heat capacity. Half is carried by phonons that are faster than 2.4 km/s, and half by those that live longer than 0.88 ps. These medians follow whichever modes still carry the heat, so more scattering can raise them.", "By frequency, in steps of 50 cm⁻¹ from zero, the shares of the heat are 34, 25, 9, 4, 2, 3, 6, 7 and 6%, with 4% above 450. By branch, counted from the lowest at each wavevector, the first 6 carry 27, 17, 10, 4, 3 and 2%, and the other 18 together 37%.", "These are the 8 modes with the largest shares of the heat on this mesh of 1,815 wavevectors, each with its number of equivalent wavevectors, its frequency, speed and lifetime, and their joint share: branch 2 at q = (0, 1/11, 1/5), ×6, 9 cm⁻¹, 1.1 km/s, 73 ps, 0.9%; branch 1 at q = (0, 1/11, 1/5), ×6, 8 cm⁻¹, 1.3 km/s, 48 ps, 0.7%; branch 1 at q = (1/11, 1/11, 4/5), ×12, 28 cm⁻¹, 2.5 km/s, 5.8 ps, 0.5%; branch 2 at q = (0, 2/11, 1/5), ×6, 17 cm⁻¹, 1.9 km/s, 19 ps, 0.5%; branch 2 at q = (1/11, 2/11, 2/5), ×12, 24 cm⁻¹, 2.2 km/s, 6.3 ps, 0.4%; branch 1 at q = (1/11, 1/11, 1), ×12, 39 cm⁻¹, 3.0 km/s, 3.2 ps, 0.4%; branch 1 at q = (2/11, 2/11, 1/5), ×12, 26 cm⁻¹, 2.0 km/s, 6.9 ps, 0.4%; branch 2 at q = (1/11, 0, 0), ×6, 9 cm⁻¹, 1.9 km/s, 8.8 ps, 0.4%. The modes nearest Γ also stand for the longer waves that the mesh misses, so their shares, and those of the lowest frequencies, depend on the mesh. The four-phonon rates are sampled at random, so the lifetime and share of a mode that is scattered mostly that way can be far off.", "It would be 21% higher without four-phonon scattering, the same with one isotope of each element, and 11% lower by relaxation times, which treat every collision as resisting the flow. Tunnelling between modes gives 19% of it, or 0.46 W/(m K), which is left out of the shares of the heat above. In grains of 100 nm, whose walls scatter every phonon, it is 2.33 W/(m K), or 96% as much. That includes 0.46 W/(m K) of tunnelling, which was calculated again with the walls' scattering added to the modes' widths. Of the heat in those grains, tunnelling aside, half is carried below 73 cm⁻¹ and nine tenths below 400, and the lowest three branches carry 52%. With tunnelling, the conductivity within such a grain is 2.18 W/(m K) along a, 2.18 along b and 2.63 along c. Tunnelling isn't calculated again for the mean values without four-phonon scattering and with one isotope of each element, but is held at 0.46 W/(m K).", "By the fitted force constants, the lowest optical mode at Γ is 45 cm⁻¹, with 100% of its kinetic energy on F; and the lowest mode of the waves that double the cell, at q = (0, 1/2, 1), is 48 cm⁻¹, with 82% of its kinetic energy on Au and 18% on F. A mode can be low because its atoms are heavy, so these shares needn't show which atom is held most loosely.", "At 300 K its phonons are strongly damped. Heat then also shifts their frequencies, which is left out, and can change the value by a third or more.", "A separate calculation of its harmonic spectrum, by frozen waves, found no imaginary mode at its own wavevectors.", "The remaining notes are on the crystal's structure and ground state.", "The crystal lies 115 meV per atom above another structure of this formula, one from the Materials Project in space group P6_122.", "Without a U, the gap in r²SCAN of a compound with moments on an open d shell can be several times too narrow."]}, "run_times": {"this_property": ["Drawing of randomly displaced supercells: 1 s on 4 vCPUs (AMD EPYC).", "r²SCAN single point, 112 runs (spin-polarised): from 14 s (24 atoms, 45 k-points) to 91 s (40 atoms, 30 k-points) on 16 vCPUs, summing to 64 min.", "PBEsol+U single point, 14 runs (8 atoms, spin-polarised): from 5 s (50 k-points, light settings) to 22 s (400 k-points) on 4 vCPUs, summing to 2.2 min.", "PBEsol+U search for the lowest filling of the orbitals, 2 runs (8 atoms, spin-polarised, light settings): 3 s (16 k-points) and 3 s (25 k-points) on 4 vCPUs (Intel Xeon).", "PBEsol+U relaxation (8 atoms, 5×5×5 k-mesh, spin-polarised, 6 steps): 16 s on 4 vCPUs (AMD EPYC).", "PBEsol+U single point with band energies (8 atoms, 7×7×7 k-mesh, bands at 176 k-points, spin-polarised): 30 s on 16 vCPUs (Intel Xeon).", "PBEsol+U single point with band energies, 2 runs (8 atoms, 7×7×7 k-mesh, spin-polarised): 16 s (bands at 76 k-points) and 17 s (bands at 91 k-points) on 4 vCPUs (AMD EPYC).", "PBEsol+U DFPT permittivity and Born charges with their ground state (8 atoms, 7×7×7 k-mesh, 12×12×12 k-mesh for the field's response in a reduced basis, spin-polarised): 5.7 min on 32 vCPUs (AMD EPYC).", "phono3py and FourPhonon, phonon Boltzmann transport with three-phonon scattering and randomly sampled four-phonon processes, after a fit of force constants to given forces (8 atoms, 1,815 three-phonon q-points): 6.7 min on 16 vCPUs (AMD EPYC).", "Together these used 22 vCPU-hours."]}}